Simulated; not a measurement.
{"formula": "Sr3La(CN2)2F5", "space_group": "Cm", "property": "dielectric response", "method": {"name": "r²SCAN perturbation theory, at 0 K", "program": "dft", "known_error": "In our tests against measurements, in r²SCAN, electronic permittivities of main-group and closed-shell compounds were typically 4% too high (65 crystals), and static ones under 20 were 4% off (85, mostly measured at room temperature)."}, "notes": ["The indices and the reflectance, at normal incidence, hold well below the gap and above the vibrations, and the polarisability is by Clausius and Mossotti's relation. A single permittivity is a mean over directions, and the single index and the reflectance follow from the mean electronic permittivity. The principal indices are listed lowest first, and the birefringence is their spread.", "Tensors have x along a and y in the plane of a and b, and a Born tensor is that of the atom at its site's listed position, with a row for each direction of the field. An element's sites are numbered in the structure's order.", "The listed frequencies are harmonic, at Γ and transverse, with each degenerate set given once. Stability away from Γ wasn't calculated.", "The static permittivity is for a cell that keeps its shape, so it leaves out any part from a piezoelectric strain.", "The remaining notes are on the crystal's structure and ground state.", "The gap in r²SCAN is typically 20 to 30% too narrow, by our tests."], "values": {"static_permittivity": 11.2, "electronic_permittivity": 3.06, "ionic_permittivity": 8.12, "refractive_index": 1.75, "principal_refractive_indices": [1.659, 1.719, 1.864], "birefringence": 0.205, "reflectance_below_the_gap": 0.074, "electronic_polarisability_Å3_per_formula_unit": 20.9, "static_permittivity_tensor": [[11.2, 0, 0.7], [0, 12.1, 0], [0.7, 0, 10.2]], "electronic_permittivity_tensor": [[2.77, 0, 0.05], [0, 3.47, 0], [0.05, 0, 2.94]], "born_charges_e": [{"site": "Sr1", "mean": 2.54, "tensor": [[2.52, 0, -0.05], [0, 2.65, 0], [-0.23, 0, 2.45]]}, {"site": "Sr2", "mean": 2.53, "tensor": [[2.43, 0.05, 0.05], [0.3, 2.41, 0.01], [-0.01, -0.04, 2.75]]}, {"site": "La", "mean": 4.21, "tensor": [[4.15, 0, -0.07], [0, 4.82, 0], [0.42, 0, 3.64]]}, {"site": "C", "mean": 1.35, "tensor": [[-0.06, -0.5, 0.39], [-0.21, 2.95, -2.28], [0.18, -1.99, 1.16]]}, {"site": "N1", "mean": -1.95, "tensor": [[-1.27, 0.52, -0.17], [0.49, -2.93, 1.19], [-0.08, 1.01, -1.66]]}, {"site": "N2", "mean": -1.9, "tensor": [[-1.14, 0.33, -0.12], [0.23, -2.8, 0.98], [-0.1, 0.89, -1.76]]}, {"site": "F1", "mean": -1.39, "tensor": [[-1.42, 0, 0.16], [0, -1.26, 0], [0.22, 0, -1.49]]}, {"site": "F2", "mean": -1.38, "tensor": [[-1.23, 0, -0.01], [0, -1.35, 0], [-0.1, 0, -1.57]]}, {"site": "F3", "mean": -1.37, "tensor": [[-1.55, 0, -0.17], [0, -1.34, 0], [-0.11, 0, -1.23]]}, {"site": "F4", "mean": -1.32, "tensor": [[-1.19, 0.1, -0.09], [0.03, -1.39, 0.13], [-0.09, 0.14, -1.39]]}], "infrared_active_frequencies_cm-1": [93, 95, 107, 108, 134, 142, 146, 156, 158, 168, 168, 171, 181, 193, 193, 203, 209, 221, 225, 237, 241, 253, 263, 265, 272, 279, 294, 302, 303, 312, 313, 322, 332, 387, 656, 671, 677, 678, 1310, 1312, 2037, 2054], "permittivity_that_each_adds": [0.39, 1.39, 0.19, 0.0, 0.33, 0.33, 0.09, 0.64, 0.04, 0.01, 0.22, 0.04, 0.03, 0.43, 0.57, 0.15, 0.59, 0.96, 0.33, 0.13, 0.1, 0.55, 0.11, 0.18, 0.03, 0.03, 0.11, 0.0, 0.0, 0.01, 0.02, 0.0, 0.01, 0.0, 0.02, 0.0, 0.01, 0.0, 0.0, 0.0, 0.03, 0.08], "other_optical_frequencies_cm-1": [], "highest_polar_longitudinal_frequency_cm-1": 2127}, "structure": {"cell": {"a": 6.573, "b": 11.541, "c": 6.548, "beta": 119.81}, "sites": [["Sr", "2a", 0, 0, 0], ["Sr", "4b", 0.1735, 0.3418, 0.3314], ["La", "2a", 0.3319, 0, 0.6646], ["C", "4b", 0.1861, 0.2486, 0.8235], ["N", "4b", 0.1132, 0.3363, 0.7015], ["N", "4b", 0.2604, 0.1604, 0.9427], ["F", "2a", 0.4129, 0, 0.3367], ["F", "2a", 0.6592, 0, 0.0682], ["F", "2a", 0.924, 0, 0.5884], ["F", "4b", 0.061, 0.1383, 0.336]], "relaxed_in": "r²SCAN", "starting_structure": "a calculated one from the Materials Project"}, "ground_state": {"method": "r²SCAN", "program": "dft", "energy_above_hull_meV_per_atom": 0, "magnetic_order": "none"}, "notes_on_the_results": {"notes": ["Of the 8.12 that the ions add to the mean permittivity, 1.39 comes from the vibration at 95 cm⁻¹ (kinetic energy 52% N and 28% Sr) and 0.96 from that at 221 cm⁻¹ (75% F and 12% Sr). The lowest vibration that adds 0.1 or more is at 93 cm⁻¹ (44% Sr, 35% N and 13% La), and adds 0.39. The polar vibrations' mean frequency, weighted by what each adds and taken over inverse squares, is 146 cm⁻¹.", "The lowest optical vibration's kinetic energy is 44% Sr, 35% N and 13% La, and the highest one's 71% C and 29% N."]}, "run_times": {"this_property": ["r²SCAN DFPT Γ-point phonons, permittivity and Born charges with their ground state (15 atoms, 48 k-points, further k-points of its own for the field's response): 49 s on 16 vCPUs (Intel Xeon)."]}}